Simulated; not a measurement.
{"formula": "LiNpMo2O8", "space_group": "C2", "property": "electric field gradients and quadrupole couplings", "method": {"name": "r²SCAN+U (U = 1 eV on Np and 2.7 eV on Mo)", "program": "dft", "known_error": "In our tests on 74 crystals, none a known magnet or with a U, 83 quadrupole couplings lay typically 10% from the measured ones, but small ones can be far off, and in four salts with nearly degenerate d orbitals Fe's Mössbauer splittings were mostly 1.6 to 3 times too large."}, "notes": ["The gradients are for atoms at rest. Vzz is the tensor's principal value of largest size. A coupling is the size of eQVzz/h, for the isotope's tabulated quadrupole moment Q (Stone, IAEA, INDC(NDS)-0833, 2021). A site's number counts its element's sites in the structure's order.", "Spin–orbit coupling is left out, which can move the gradients at and beside Np. In our tests it moved some heavy elements' by next to nothing, and Bi's in Bi₂Se₃ by over half.", "The gradients are those of the magnetic state, whose order, uneven filling of the orbitals or slight distortion can give a site a gradient or an asymmetry that the structure's symmetry forbids. Where it makes a site's atoms differ, the largest is given. An NQR line leaves out the hyperfine field of that order, which would split it.", "The remaining notes are on the crystal's structure and ground state.", "The ground state's moments on neptunium are the spins alone, without the orbital moments that spin–orbit coupling brings. The real moments on neptunium, and their order, may be quite different, or they may vanish.", "With spin–orbit coupling a gap in r²SCAN+U is usually too narrow, so it needn't be nearer the real one than the gap without.", "r²SCAN+U can choose the wrong magnetic order, or give one to a crystal that really has none."], "caution": "Some of these results are doubtful; see the notes after them.", "structure": {"cell": {"a": 7.402, "b": 11.432, "c": 5.186, "beta": 133.87}, "sites": [["Li", "2a", 0, 0, 0], ["Np", "2b", 0, 0.7099, 0.5], ["Mo", "2a", 0, 0.4553, 0], ["Mo", "2b", 0, 0.1997, 0.5], ["O", "4c", 0.1512, 0.5426, 0.9107], ["O", "4c", 0.1528, 0.1178, 0.4015], ["O", "4c", 0.233, 0.3681, 0.3809], ["O", "4c", 0.2357, 0.2835, 0.8858]], "relaxed_in": "r²SCAN+U (U = 1 eV on Np and 2.7 eV on Mo)", "starting_structure": "a calculated one from the Open Quantum Materials Database"}, "values": {"sites": {"Li": {"Vzz_1e21_V_per_m2": -0.06, "asymmetry": 0.11, "Vzz_axis": "at 42° to its shortest bond (to O)", "isotope": "7Li", "quadrupole_coupling_size_MHz": 0.058, "highest_NQR_line_MHz": 0.029}, "Np": {"Vzz_1e21_V_per_m2": null}, "Mo1": {"Vzz_1e21_V_per_m2": 2.72, "asymmetry": 0.56, "isotope": "95Mo", "quadrupole_coupling_size_MHz": 1.45, "highest_NQR_line_MHz": 0.412}, "Mo2": {"Vzz_1e21_V_per_m2": 8.34, "asymmetry": 0.26, "isotope": "95Mo", "quadrupole_coupling_size_MHz": 4.44, "highest_NQR_line_MHz": 1.31}, "O1": {"Vzz_1e21_V_per_m2": 2.97, "asymmetry": 0.39, "isotope": "17O", "quadrupole_coupling_size_MHz": 1.84, "highest_NQR_line_MHz": 0.537}, "O2": {"Vzz_1e21_V_per_m2": 3.07, "asymmetry": 0.39, "isotope": "17O", "quadrupole_coupling_size_MHz": 1.9, "highest_NQR_line_MHz": 0.555}, "O3": {"Vzz_1e21_V_per_m2": 2.8, "asymmetry": 0.35, "isotope": "17O", "quadrupole_coupling_size_MHz": 1.73, "highest_NQR_line_MHz": 0.507}, "O4": {"Vzz_1e21_V_per_m2": 2.57, "asymmetry": 0.11, "isotope": "17O", "quadrupole_coupling_size_MHz": 1.59, "highest_NQR_line_MHz": 0.477}}}, "ground_state": {"method": "r²SCAN+U", "program": "dft", "energy_above_hull_meV_per_atom": 36, "magnetic_order": "ferromagnetic"}, "notes_on_the_results": {"notes": ["In 10²¹ V/m², Vzz comes out as +18.0 (asymmetry 0.93) at Np. That isn't given as a value, since the f shell may be partly filled, and this calculation can't be relied on for which of its orbitals are filled.", "Where the asymmetry is near 1, Vzz's sign and axis say little.", "The remaining notes are on the crystal's structure and ground state.", "The crystal's relaxation moved far from the starting structure.", "The crystal's relaxation began in space group I-4 with 12 atoms in the primitive cell, and didn't keep that symmetry.", "The electrons with a U may settle in several states, and this is the lowest that a search found in this cell. An order of f orbitals can distort a crystal far more here than it really does."]}, "run_times": {"this_property": ["r²SCAN+U single point with electric field gradients (12 atoms, 384 k-points, spin-polarised): 37 s on 16 vCPUs (AMD EPYC)."]}}